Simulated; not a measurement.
{"formula": "Ag3FeF7", "space_group": "Cmmm", "property": "magnetic moments under pressure", "method": {"name": "r²SCAN+U (U = 2.5 eV on Fe), from cells of slightly less and more volume with the shape and atoms relaxed, at 0 K", "program": "dft", "known_error": "In our tests of r²SCAN on three strongly magnetic metals, the net moment's fall with pressure was within 12% of the measured one in two of them, but three times too small in YFe₂, and in 29 crystals whose d ln m/d ln V was 1 or more, another meta-GGA found no magnetic order in half, and typically differed by a factor of two in the rest."}, "notes": ["The remaining notes are on the crystal's structure and ground state.", "r²SCAN+U can choose the wrong magnetic order, or give one to a crystal that really has none."], "caution": "Some of these results are doubtful; see the notes after them.", "values": {"log_moment_slope_with_log_volume": -0.09, "hydrostatic_bulk_modulus_GPa": 66.8}, "structure": {"cell": {"a": 7.46, "b": 10.677, "c": 3.904}, "sites": [["Ag", "2a", 0, 0, 0], ["Ag", "4f", 0.25, 0.25, 0.5], ["Fe", "2b", 0.5, 0, 0], ["F", "2c", 0.5, 0, 0.5], ["F", "4j", 0, 0.1453, 0.5], ["F", "8p", 0.1854, 0.3747, 0]], "relaxed_in": "r²SCAN+U (U = 2.5 eV on Fe)", "starting_structure": "a guess, made by putting other elements into another crystal's structure, and relaxing or resizing it with learned potentials"}, "ground_state": {"method": "r²SCAN+U", "program": "dft", "energy_above_hull_meV_per_atom": 2, "magnetic_order": "antiferromagnetic"}, "notes_on_the_results": {"notes": ["With 2% less and more volume (steps of 0.02 in ln V), and the shape and atoms relaxed, in the same magnetic order, the pressure changes by +1.42 and −1.26 GPa, which is a bulk modulus of 66.8 GPa. Each 1% of volume changes a by 0.50%, b by 0.40% and c by 0.10%.", "The integral of the spin density's size, which is 0.52 μB per atom, changes by +0.20% when squeezed and by −0.14% when stretched, so d ln m/d ln V is −0.09.", "Its elastic constants didn't settle whether the structure is mechanically stable, and these results are for it with its symmetry kept.", "The remaining notes are on the crystal's structure and ground state.", "In its magnetic order, a distortion strains the crystal by up to 1.3% and shifts atoms by up to 0.06 Å, which is averaged out in the structure that is given.", "The crystal comes out as a metal with its U, which suits insulators: a U favours moments, and an order of charges or orbitals that would open a gap can be missed."]}, "run_times": {"this_property": ["r²SCAN+U relaxation in a fixed cell, 9 runs (22 atoms, 300 k-points, spin-polarised): from 39 s (1 step) to 73 s (3 steps) on 16 vCPUs (AMD EPYC), summing to 8.8 min."]}}